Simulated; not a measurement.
{"formula": "SrGaOsO5", "space_group": "C2/c", "property": "magnetic ordering temperature, exchange couplings and magnons", "method": {"name": "r²SCAN linear response, with a classical Monte Carlo", "program": "The DFT code and UppASD 6.0.2", "known_error": "On insulators it came within a fifth of the measured ordering temperature for 10 of 16 in our first test, but within a quarter for only 3 of 11 in a second, where it gave 0.5 to 5 times the measured one."}, "notes": ["The spins are turned slightly, with all the electrons free to relax, and the energy is mapped on E = −Σ J e·e over pairs of unit vectors, so a positive J favours parallel spins.", "The magnons are from linear spin-wave theory without anisotropy.", "The response is on a k-mesh of 48 points, with 332 empty bands and a smearing of 0.05 eV.", "Moments on 4d and 5d elements, here Os, often shrink when they're turned far, which this model leaves out. Of the insulators on which we first tested this response against measurement, only one had such spins.", "The Curie–Weiss temperature is much rougher than an ordering temperature, and can have the wrong sign where couplings compete.", "A coupling's neighbours are the number of such pairs that an atom of its first site has, on average.", "With the same couplings, quantum spins S would have mean-field and Curie–Weiss temperatures (S + 1)/S times as large as these classical ones.", "The values leave out spin–orbit coupling.", "The remaining notes are on the crystal's structure and ground state.", "With spin–orbit coupling a gap in r²SCAN is usually too narrow, so it needn't be nearer the real one than the gap without.", "The magnetic orders were compared without spin–orbit coupling, which is strong on Os, and can change which is lowest.", "r²SCAN can choose the wrong magnetic order, or give one to a crystal that really has none."], "caution": "The crystal's structure or ground state is in some doubt; see the notes after the results.", "structure": {"cell": {"a": 6.808, "b": 9.193, "c": 7.308, "beta": 113.89}, "sites": [["Sr", "4e", 0, 0.3337, 0.25], ["Ga", "4e", 0, 0.6909, 0.25], ["Os", "4a", 0, 0, 0], ["O", "4e", 0, 0.0562, 0.25], ["O", "8f", 0.0995, 0.1998, 0.5952], ["O", "8f", 0.199, 0.4372, 0.9218]], "relaxed_in": "r²SCAN", "starting_structure": "a calculated one from the Alexandria database"}, "values": {"neel_temperature_K": 302, "mean_field_temperature_K": 671, "curie_weiss_temperature_K": -586, "model_keeps_the_order": true, "magnon_bandwidth_meV": 151, "fastest_magnon_speed_km_per_s": 82, "slowest_magnon_speed_km_per_s": 22, "mean_spins_with_what_they_induce_μB": {"Os": 2.51}, "chief_couplings": [{"pair": "Os–Os", "distance_Å": 3.65, "neighbours": 2, "spins": "opposed", "J_meV": -69.1}, {"pair": "Os–Os", "distance_Å": 5.72, "neighbours": 2, "spins": "opposed", "J_meV": -10.4}, {"pair": "Os–Os", "distance_Å": 5.72, "neighbours": 2, "spins": "opposed", "J_meV": -0.7}, {"pair": "Os–Os", "distance_Å": 7.31, "neighbours": 2, "spins": "parallel", "J_meV": 8.1}]}, "ground_state": {"method": "r²SCAN", "program": "dft", "energy_above_hull_meV_per_atom": 0, "magnetic_order": "antiferromagnetic"}, "notes_on_the_results": {"notes": ["In this calculation it is an insulator.", "All of one atom's couplings add up to: Os +173 meV. In such a sum each counts as positive where it favours this order. The model fades them out between 7 and 14 Å, and each sum is of the faded ones, though the chief couplings are given whole. In the model, parallel spins lie 162 meV per spin above this order, with the structure held.", "In the model this order is stable against every small turn, so no spiral, canting or other order lies lower.", "The remaining notes are on the crystal's structure and ground state.", "The ground state's band edges weren't searched for again with spin–orbit coupling, so its gap with that may be too wide.", "Without a U, the gap in r²SCAN of a compound with moments on an open d shell can be several times too narrow."]}, "run_times": {"this_property": ["r²SCAN single point (32 atoms, 40 k-points, spin-polarised, light settings): 12 s on 16 vCPUs (AMD EPYC).", "r²SCAN single point with exchange couplings (32 atoms, 48 k-points, spin-polarised): 8.1 min on 16 vCPUs (Intel Xeon).", "UppASD, classical Heisenberg Monte Carlo temperature scan with the model's ground state and spin waves (4 spins and 212 couplings per cell, supercells of some thousands of spins): 23 s on 16 vCPUs (AMD EPYC).", "Together these used 2.3 vCPU-hours."]}}